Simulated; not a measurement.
{"formula": "Au", "space_group": "P6_3/mmc", "property": "Mössbauer parameters", "of": {"nucleus": "197Au"}, "method": {"name": "r²SCAN", "program": "dft", "known_error": "Those of linear gold(I) were 11 to 38% too small, and those of square-planar gold(III) up to 1.9 mm/s off, most of all where the measured one is near zero."}, "notes": ["Spin–orbit coupling is left out, which can move the gradients at and beside Au. In our tests it moved some heavy elements' by next to nothing, and Bi's in Bi₂Se₃ by over half."], "values": {"sites": {"Au": {"isomer_shift_mm_per_s": null, "quadrupole_splitting_mm_per_s": 0.18, "Vzz_1e21_V_per_m2": 1.73, "asymmetry": 0.18, "Vzz_axis": "along c"}}}, "structure": {"cell": {"a": 2.888, "c": 4.866}, "sites": [["Au", "2c", "1/3", "2/3", 0.25]], "relaxed_in": "r²SCAN", "starting_structure": "a calculated one from the Open Quantum Materials Database"}, "ground_state": {"method": "r²SCAN", "program": "dft", "energy_above_hull_meV_per_atom": 7, "magnetic_order": "none"}, "notes_on_the_results": {"notes": ["The parameters are for atoms at rest. Velocities are for the γ ray of 77.3 keV. The splitting has the sign of eQVzz, for the ground level's tabulated quadrupole moment Q of +547 mb (Stone, IAEA, INDC(NDS)-0833, 2021).", "At Au the isomer shift comes out as −0.87 mm/s.", "By Löwdin's projections in the DFT code, Au's d orbitals hold 9.78 electrons, and dxy + dx²−y² − (dxz + dyz)/2 − dz² is −0.01, with z along the axis of Vzz. These counts move charge from anions to cations, so they compare only between sites with like neighbours, and to about 0.03 electron. A positive imbalance makes Vzz more positive, but uneven p orbitals, which aren't counted, often outweigh it.", "The isomer shift is against a source in Pt, from the density at the nucleus by a straight line that is fitted to the measured shifts of 12 sites. It misses those by nearly a fifth of their range, so the shift isn't given as a value.", "The remaining notes are on the crystal's structure and ground state.", "The crystal's relaxation began in space group Cmcm with 2 atoms in the primitive cell, and ended within 0.03 Å of the higher symmetry of space group P6_3/mmc.", "The crystal lies 7 meV per atom above another structure of this formula, one from the Materials Project in space group Fm-3m."]}, "run_times": {"this_property": ["r²SCAN single point with electric field gradients (2 atoms, 30,600 k-points): 2.2 min on 4 vCPUs (Intel Xeon).", "r²SCAN single point with electric field gradients on a coarser k-mesh as a check (2 atoms, 11,616 k-points): 29 s on 4 vCPUs (Intel Xeon).", "r²SCAN single point (2 atoms, 6,000 k-points): 18 s on 4 vCPUs (AMD EPYC).", "Together these used 12 vCPU-minutes."]}}